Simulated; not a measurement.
{"formula": "TiCoSb", "space_group": "F-43m", "property": "relaxed structure and ground state", "method": {"name": "r²SCAN", "program": "dft", "spin_orbit_shift_from": {"band gap": "r²SCAN+SOC", "formation energy": "r²SCAN+SOC"}, "in_general": "The crystal is relaxed with density functional theory in a plane-wave PAW code, using r²SCAN, a meta-GGA functional, with spin. DFT starts from a learned potential's guess (PET-MAD or PET-OMat) where that lies near the starting structure, and from the starting structure too where the guess goes far. A few collinear magnetic orders are tried wherever a moment survives, and the relaxation keeps the starting symmetry unless such an order lowers it. All this is at 0 K, for perfectly ordered crystals, without zero-point energy, spin–orbit coupling, a Hubbard U or long-range dispersion forces.", "caveats": ["r²SCAN puts the magnetic metals Cr, Fe and Co too low in energy beside many of their compounds, so one that has been made can seem unstable, most of all where that element is among its competing phases. In our tests, the formation energies of CoSb, Co₂P, Zr₂Co, HfCo₂, FeGe, FeSi and Cr₃Si lay about 0.1 to 0.2 eV per atom above measured ones, but those of Pt's alloys with Cr or Fe (CrPt₃, FePt, FePt₃ and Fe₃Pt) lay about as far below."]}, "notes": ["r²SCAN puts the magnetic metals Cr, Fe and Co too low in energy beside many of their compounds, so one that has been made can seem unstable, most of all where that element is among its competing phases. In our tests, the formation energies of CoSb, Co₂P, Zr₂Co, HfCo₂, FeGe, FeSi and Cr₃Si lay about 0.1 to 0.2 eV per atom above measured ones, but those of Pt's alloys with Cr or Fe (CrPt₃, FePt, FePt₃ and Fe₃Pt) lay about as far below."], "values": {"volume_Å3_per_atom": 16.71, "density_g_per_cm3": 7.57, "formation_energy_eV_per_atom": -0.658, "cohesive_energy_eV_per_atom": 4.64, "band_gap_eV": 1.2, "least_direct_gap_eV": 1.93, "formation_energy_with_spin_orbit_eV_per_atom": -0.655, "band_gap_with_spin_orbit_eV": 1.18, "magnetic_order": "none"}, "structure": {"cell": {"a": 5.853}, "sites": [["Ti", "4a", 0, 0, 0], ["Co", "4c", 0.25, 0.25, 0.25], ["Sb", "4b", 0.5, 0.5, 0.5]], "relaxed_in": "r²SCAN", "starting_structure": "a calculated one from the Materials Project", "before_relaxation": {"space_group": "F-43m", "cell": {"a": 5.857}, "sites": [["Ti", "4a", 0, 0, 0], ["Co", "4c", 0.25, 0.25, 0.25], ["Sb", "4b", 0.5, 0.5, 0.5]]}}, "notes_on_the_results": {"notes": ["Relaxed TiCoSb: space group F-43m, 3 atoms in the primitive cell, 16.71 Å³ per atom, 7.57 g/cm³", "Neighbours: Ti has 4 Co at 2.53 Å and 6 Sb at 2.93 Å. Co has 4 Sb at 2.53 Å and 4 Ti at 2.53 Å. Sb has 4 Co at 2.53 Å and 6 Ti at 2.93 Å.", "Formation energy: −0.658 eV per atom, from ω-Ti (space group P6/mmm, lower in r²SCAN than its usual form), ferromagnetic fcc Co (space group Fm-3m, lower in r²SCAN than its usual form) and rhombohedral Sb (space group R-3m).", "Magnetism: no moments survive from a start with parallel spins.", "Band gap (r²SCAN): 1.20 eV, indirect, from Γ to X. The least direct gap is 1.93 eV, at a point near k = (0.21, 0.21, 0). Here k is in the reciprocal axes of the conventional cell.", "Band gap in r²SCAN, with spin–orbit coupling: 1.18 eV, against 1.20 eV without it. With it the least direct gap is 1.91 eV.", "In r²SCAN the coupling raises the formation energy by 0.003 eV per atom, to −0.655."]}, "run_times": {"this_calculation": ["r²SCAN single point, 3 runs (3 atoms): from 3 s (5×5×5 k-mesh) to 6 s (6×6×6 k-mesh, spin-polarised) on 4 vCPUs, summing to 13 s.", "r²SCAN relaxation (3 atoms, 6×6×6 k-mesh, 4 steps): 5 s on 4 vCPUs (AMD EPYC 9R45).", "r²SCAN single point with band energies, 2 runs (3 atoms, 6×6×6 k-mesh): 3 s (bands at 46 k-points) and 7 s (bands at 15 k-points) on 4 vCPUs.", "r²SCAN+SOC single point with band energies (3 atoms, 5×5×5 k-mesh, bands at 8 k-points): 7 s on 4 vCPUs (Intel Xeon Platinum 8488C).", "Together these used 2.3 vCPU-minutes."]}}